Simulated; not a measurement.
{"formula": "Mn3SiO4F2", "space_group": "Pnma", "property": "band gap", "method": {"name": "HSE06, without phonons or spin–orbit coupling", "program": "dft", "known_error": "We have no test on such salts of divalent manganese, and in our tests on ten ionic halides without moments, to which it gave 4 to 6 eV, HSE06 was 1.1 to 2.6 eV narrower than the measured band gap."}, "notes": ["Excitations within a partly filled d shell can absorb light far below this gap.", "The remaining notes are on the crystal's structure and ground state.", "r²SCAN+U can choose the wrong magnetic order, or give one to a crystal that really has none."], "values": {"band_gap_eV": 4.06, "gap_type": "direct", "valence_top_at": "Γ", "conduction_bottom_at": "Γ", "least_direct_gap_eV": 4.06, "sizes_of_the_largest_moments_within_atomic_spheres_μB": {"Mn": 4.23}}, "structure": {"cell": {"a": 10.789, "b": 9.195, "c": 4.87}, "sites": [["Mn", "4c", 0.088, 0.25, 0.0062], ["Mn", "8d", 0.1375, 0.5695, 0.486], ["Si", "4c", 0.2787, 0.25, 0.4218], ["O", "4c", 0.2767, 0.25, 0.754], ["O", "4c", 0.4178, 0.25, 0.2849], ["O", "8d", 0.2091, 0.1096, 0.2794], ["F", "8d", 0.0323, 0.0831, 0.7326]], "relaxed_in": "r²SCAN+U (U = 1.7 eV on Mn)", "starting_structure": "a calculated one from the Materials Project"}, "ground_state": {"method": "r²SCAN+U", "program": "dft", "energy_above_hull_meV_per_atom": 0, "band_gap_eV": 3.03, "magnetic_order": "antiferromagnetic"}, "run_times": {"this_property": ["HSE06 single point with band energies (40 atoms, 12 k-points, bands at 4 k-points, spin-polarised): 94 s on 16 vCPUs (AMD EPYC)."]}}